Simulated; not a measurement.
{"formula": "LaNpO2I2", "space_group": "P4mm", "property": "effective masses", "method": {"name": "r²SCAN+rVV10 without spin–orbit coupling or phonons, as the bare bands' conductivity masses, averaged over each edge's carriers at 300 K", "program": "The DFT code and BoltzTraP2 26.3.1"}, "notes": ["A carrier's mass is the harmonic mean over directions.", "The distance to the next band is the least at one k-point, among the states within 0.1 eV of the edge.", "The masses are averaged over magnetic domains.", "The moments are held in their order, which a real crystal may have lost at 300 K. Another order, even of nearly the same energy, can halve or double a heavy mass.", "Values are capped at 50 mₑ. A heavier mass is only rough, and the interpolation's noise can make it far too light.", "In reality an actinide's 5f bands are much changed by spin–orbit coupling and by correlation, which are left out, so the figures for any edge that is made of them are only a rough guide.", "The remaining notes are on the crystal's structure and ground state.", "A partly filled 5f shell has several states in r²SCAN, and a calculation can end in one that is up to 0.1 eV per atom above the lowest, with another gap and another ranking of the magnetic orders.", "The ground state's moments on neptunium are the spins alone, without the orbital moments that spin–orbit coupling brings. The real moments on neptunium, and their order, may be quite different, or they may vanish.", "r²SCAN puts the filled 5f levels of neptunium too high and the empty ones too low, so the real gap may be much wider than r²SCAN's, as it was by 1.5 to 2 eV in our tests of three dioxides.", "With spin–orbit coupling a gap in r²SCAN+rVV10 is usually too narrow, so it needn't be nearer the real one than the gap without.", "r²SCAN+rVV10 can choose the wrong magnetic order, or give one to a crystal that really has none."], "caution": "Some of these results are doubtful; see the notes after them.", "structure": {"cell": {"a": 4.093, "c": 9.147}, "sites": [["La", "1a", 0, 0, 0], ["Np", "1b", 0.5, 0.5, 0.2624], ["O", "2c", 0.5, 0, 0.1325], ["I", "1a", 0, 0, 0.458], ["I", "1b", 0.5, 0.5, 0.7938]], "relaxed_in": "r²SCAN+rVV10", "starting_structure": "a calculated one from the Open Quantum Materials Database"}, "values": {"electron_mass_mₑ": 5.6, "electron_masses_by_direction_mₑ": {"in the ab plane": 7.3, "along c": 3.8}, "electron_density_of_states_mass_mₑ": 4.4, "effective_density_of_conduction_states_at_300_K_per_cm3": 2.4e+20, "distance_to_the_next_conduction_band_of_its_spin_eV": 0.1, "hole_mass_mₑ": 26, "hole_masses_by_direction_mₑ": {"in the ab plane": 18, "along c": "over 50"}, "hole_density_of_states_mass_mₑ": 18, "effective_density_of_valence_states_at_300_K_per_cm3": 1.9e+21, "distance_to_the_next_valence_band_of_its_spin_eV": 0.01}, "ground_state": {"method": "r²SCAN+rVV10", "program": "dft", "energy_above_hull_meV_per_atom": 30, "magnetic_order": "antiferromagnetic"}, "notes_on_the_results": {"notes": ["Holes: 17.7 mₑ in the ab plane and 320 along c, with a harmonic mean of 25.8. Their density-of-states mass, with all bands and valleys, is 18.0 mₑ. At the edge's own wavevector, the next band of its spin lies 0.12 eV lower. Among the states within 0.1 eV of the edge, that vertical distance falls to about 0.01 eV.", "The gap of these bands, 1.35 eV, is well under HSE06's, 3.05, so their edges may be other states than the real ones, or have other shapes.", "The magnetic cell is twice as large as the crystal's primitive cell. That folds the bands, so the next band can be the same one, brought from another wavevector."], "on_the_method": {"known_error": "We have no test on magnets or on bands as narrow as its electrons' and holes', whose masses depend strongly on the functional, and whose real carriers often hop as small polarons."}}, "run_times": {"this_property": ["r²SCAN+rVV10 single point with band energies, 4 runs (12 atoms, 144 k-points, spin-polarised): from 67 s (bands at 42 k-points) to 3.9 min (bands at 320 k-points) on 16 vCPUs (Intel Xeon), summing to 11 min.", "BoltzTraP2, band interpolation and Boltzmann transport (12 atoms, 14 bands, 208 irreducible k-points): 6 s on 4 vCPUs (AMD EPYC).", "Together these used 2.9 vCPU-hours."]}}